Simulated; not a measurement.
{"formula": "Ba2CdNpO6", "space_group": "P2_1/c", "property": "magnetic ground state among collinear orders", "method": {"name": "r²SCAN+U (U = 1 eV on Np)", "program": "dft", "known_error": "Our tests don't give its error for the magnetic order of a compound of Np or Pu, and it can choose the wrong order, or give one to a crystal that really has none."}, "notes": ["The moments are spins alone, and a site's is that within a sphere whose radius is about 0.4 of its atom's shortest bond.", "A label such as O1 counts that element's sites, in the structure's order.", "The values with spin–orbit coupling rest on a further run, with no atom moved and the spins started along c. All the others leave it out. A small change in an actinide's spin doesn't show that the coupling matters little.", "The moments on neptunium are the spins alone, without the orbital moment, which opposes the spin and is usually as large or larger. The real moments on neptunium, and their order, may be quite different, or they may vanish.", "With spin–orbit coupling a gap in r²SCAN+U is usually too narrow, so it needn't be nearer the real one than the gap without."], "caution": "Some of these results are doubtful; see the notes after them.", "values": {"magnetic_order": "antiferromagnetic", "kind_of_order_is_decided_in_this_method": true, "net_moment_μB_per_formula_unit": 0.0, "site_moments_μB": {"Np": [1.06, -1.06], "O1": [0.05, -0.05], "O2": [0.04, -0.04], "O3": [0.04, -0.04]}, "with_spin_orbit": {"sizes_of_spin_moments_μB": {"Np": 0.98}}, "without_it_on_the_same_k_points": {"sizes_of_spin_moments_μB": {"Np": 1.06}}, "list_of_orders": [{"order": "the ground state's order (spins opposed in 3/5 of the Np–Np pairs at 6.07 Å and all at 6.12 Å)", "energy_meV_per_magnetic_atom": -2.7}, {"order": "spins opposed in 4/5 of the Np–Np pairs at 6.07 Å and none at 6.12 Å", "energy_meV_per_magnetic_atom": -2.5}, {"order": "spins opposed in 3/5 of the Np–Np pairs at 6.07 Å and none at 6.12 Å", "energy_meV_per_magnetic_atom": -2.1}, {"order": "spins opposed in 2/5 of the Np–Np pairs at 6.07 Å and all at 6.12 Å", "energy_meV_per_magnetic_atom": -1.9}, {"order": "parallel spins", "energy_meV_per_magnetic_atom": 0}]}, "structure": {"cell": {"a": 6.122, "b": 6.06, "c": 10.524, "beta": 125.47}, "sites": [["Ba", "4e", 0.2531, 0.0112, 0.7494], ["Cd", "2a", 0, 0, 0], ["Np", "2d", 0.5, 0, 0.5], ["O", "4e", 0.2012, 0.0062, 0.2635], ["O", "4e", 0.2813, 0.7227, 0.0325], ["O", "4e", 0.3135, 0.2461, 0.0338]], "relaxed_in": "r²SCAN+U (U = 1 eV on Np)", "starting_structure": "a calculated one from the Alexandria database"}, "ground_state": {"method": "r²SCAN+U", "program": "dft", "energy_above_hull_meV_per_atom": 0}, "notes_on_the_results": {"notes": ["By their coarse meshes of k-points, the list's energies can be several meV off.", "Spins are opposed in 3/5 of the Np–Np pairs at 6.07 Å and in all at 6.12 Å. The spins form alternating (1 1 −1) layers, 4.3 Å apart. With its spins parallel, the net moment is 1.00 μB per formula unit, which counts the spin outside the spheres too.", "This is the lowest state found from nine collinear starts. The list's distances and energies, per Np, are from rougher runs with fewer k-points, on the structure relaxed from parallel spins. With the full k-points, and relaxed only where that promised a gain, this state lies 2.6 meV per Np below parallel spins. Relaxing this order promised next to no gain, so its structure is the one to which the parallel start relaxed. The list leaves out further states, from −1.3 up.", "The electrons with a U may settle in several states, and this is the lowest that a search found in this cell.", "The ground state's band edges weren't searched for again with spin–orbit coupling, so its gap with that may be too wide."]}}